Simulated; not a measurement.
{"formula": "BaBi2O5", "space_group": "Cmcm", "property": "surface energy and work function", "of": {"face": "(0 2 1)", "termination": "O, with O at 0.20 Å and Bi at 0.38 Å beneath it as cut"}, "method": {"name": "r²SCAN on a slab", "program": "dft", "known_error": "In our r²SCAN tests, work functions were 0.2 eV too low on average and up to 0.7 (37 faces of 16 crystals), and five elements' mean surface energies within 21% of measurement; compounds' are untested."}, "notes": ["The surface stress is rough: in our test on one face of a metal, it went from 0.8 to 1.9 N/m with the mesh and the thickness.", "The cut breaks 11.0 Bi–O (2.20 to 2.30 Å) bonds per nm², for the two new faces together.", "The slab is bare and stoichiometric. A learned potential (PET-OMat) chose its cut and starting positions, from which r²SCAN relaxed it, with its middle held. A reconstruction may have been missed, and no other thickness was tried.", "The values leave out spin–orbit coupling."], "caution": "Some of these results are doubtful; see the notes after them.", "structure": {"cell": {"a": 4.299, "b": 11.765, "c": 11.184}, "sites": [["Ba", "4c", 0, 0.0956, 0.25], ["Bi", "8f", 0, 0.3629, 0.0569], ["O", "4c", 0, 0.3268, 0.25], ["O", "8f", 0, 0.1778, 0.5104], ["O", "8f", 0, 0.4522, 0.611]], "relaxed_in": "r²SCAN", "starting_structure": "a calculated one from the Alexandria database", "slab": {"atoms": 32, "thickness_A": 10.4, "surface_cell": {"a": 4.3, "b": 12.82, "gamma": 80.3}}}, "values": {"surface_energy_J_per_m2": 0.53, "work_function_eV": 5.04, "tensile_surface_stress_averaged_over_directions_N_per_m": 0.1, "outer_atoms_move_out_from_slab_middle_A": {"O": -0.12}}, "ground_state": {"method": "r²SCAN", "program": "dft", "energy_above_hull_meV_per_atom": 79, "magnetic_order": "none"}, "notes_on_the_results": {"notes": ["Relaxed in a learned potential, the crystal itself gains a little by distorting, which may have lowered this surface energy by up to 0.05 J/m².", "Another cut of this face gives 0.68 J/m².", "The remaining notes are on the crystal's structure and ground state.", "Learned potentials relaxed some other structures of this formula and put them higher, and DFT didn't calculate them, so one may still be lower.", "The ground state's bands, in r²SCAN, touch or overlap only slightly, and that functional can close a real gap."]}, "run_times": {"this_property": ["The learned potential PET-OMat, first guess at the structure, which DFT may not use (16 atoms): 8 s on 4 vCPUs (AMD EPYC).", "The learned potential PET-OMat, screening and relaxations of candidate slabs, 4 runs (at most 112 atoms): from 57 s (1 face) to 6.3 min (13 faces) on 16 vCPUs, summing to 11 min.", "r²SCAN relaxation in a fixed cell, 5 runs (cell with vacuum): from 33 s (32 atoms, 36 k-points, 5 steps) to 83 s (80 atoms, 16 k-points, 6 steps) on 16 vCPUs (AMD EPYC), summing to 4.4 min.", "r²SCAN single point, 8 runs: from 27 s (32 atoms, 65 k-points, cell with vacuum) to 75 s (16 atoms, 775 k-points) on 16 vCPUs (AMD EPYC), summing to 6.9 min.", "Together these used 5.9 vCPU-hours.", "These runs were for 5 cuts of its faces together."]}}